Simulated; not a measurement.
{"formula": "K3Mn2Cl7", "space_group": "I4/mmm", "property": "Raman spectrum", "method": {"name": "harmonic modes at Γ, from force constants by displacements in r²SCAN+U+rVV10, and Raman tensors by perturbation theory in PBEsol, with Placzek's formula for a powder's areas at 532 nm and 300 K, off resonance", "program": "The DFT code, with our own scripts for the modes, their symmetries and their areas", "known_error": "In our tests on 11 magnets with a gap, ten of them with a U, half of 62 measured Raman lines were met within 1.2%, and nine in ten within 3.8%."}, "notes": ["Strongest means of largest area. Widths aren't calculated, and a narrow line may stand taller.", "At third order the DFT code takes a magnet only in a GGA without a U, whose gap is usually far too narrow, and the response may then be several times too large. So the lines' areas, the permittivity and any longitudinal frequency are unsettled, and nothing that rests on them counts as a value.", "Only a few kinds of bond are examined in naming a mode's motion, so it may also stretch others.", "The magnetic order has less symmetry than the atoms, and the modes are averaged over its domains, so any splitting that it causes is left out.", "Scattering by magnons is left out.", "Wavevectors q are in the reciprocal axes of the conventional cell.", "The remaining notes are on the crystal's structure and ground state.", "In our tests on five chlorides and bromides, the gap in r²SCAN with a U was up to 1.5 eV too narrow.", "r²SCAN+U+rVV10 can choose the wrong magnetic order, or give one to a crystal that really has none."], "caution": "Some of these results are doubtful; see the notes after them.", "values": {"lines_allowed_by_symmetry": 10, "strongest_line_cm-1": null, "strongest_line_percent_of_area": null, "strongest_line_efficiency_1e-9_per_cm_per_sr": null, "total_efficiency_1e-9_per_cm_per_sr": null, "lines": [{"frequency_cm-1": 40, "symmetry": "Eg", "area_percent_of_strongest": null, "kinetic_energy_and_motion": "Cl 41%, K 40%, Mn 19%"}, {"frequency_cm-1": 65, "symmetry": "Eg", "area_percent_of_strongest": null, "kinetic_energy_and_motion": "Cl 58%, K 34%"}, {"frequency_cm-1": 94, "symmetry": "Eg", "area_percent_of_strongest": null, "kinetic_energy_and_motion": "Cl 62%, K 25%"}, {"frequency_cm-1": 99, "symmetry": "A1g", "area_percent_of_strongest": null, "kinetic_energy_and_motion": "Cl 70%, Mn 23%"}, {"frequency_cm-1": 102, "symmetry": "B1g", "area_percent_of_strongest": null, "kinetic_energy_and_motion": "Cl 100%"}, {"frequency_cm-1": 116, "symmetry": "Eg", "area_percent_of_strongest": null, "kinetic_energy_and_motion": "Cl 57%, Mn 42%"}, {"frequency_cm-1": 119, "symmetry": "A1g", "area_percent_of_strongest": null, "kinetic_energy_and_motion": "K 63%, Mn 25%"}, {"frequency_cm-1": 171, "symmetry": "A1g", "area_percent_of_strongest": null, "kinetic_energy_and_motion": "Cl 53%, K 30%, Mn 17%"}, {"frequency_cm-1": 263, "symmetry": "A1g", "area_percent_of_strongest": null, "kinetic_energy_and_motion": "Cl 65%, Mn 35%; stretches Mn–Cl"}, {"frequency_cm-1": 268, "symmetry": "Eg", "area_percent_of_strongest": null, "kinetic_energy_and_motion": "Cl 81%, Mn 19%; stretches Mn–Cl"}], "optical_modes_by_where_symmetry_allows_them": {"Raman": "4A1g + B1g + 5Eg", "infrared": "5A2u + 6Eu", "neither Raman nor infrared": "B2u"}, "mean_electronic_permittivity_in_PBEsol": null}, "structure": {"cell": {"a": 4.997, "c": 25.327}, "sites": [["K", "2a", 0, 0, 0], ["K", "4e", 0, 0, 0.1807], ["Mn", "4e", 0, 0, 0.399], ["Cl", "2b", 0, 0, 0.5], ["Cl", "4e", 0, 0, 0.3014], ["Cl", "8g", 0, 0.5, 0.0964]], "relaxed_in": "r²SCAN+U+rVV10 (U = 1.7 eV on Mn)", "starting_structure": "a calculated one from the Materials Project"}, "ground_state": {"method": "r²SCAN+U+rVV10", "program": "dft", "energy_above_hull_meV_per_atom": 19, "magnetic_order": "antiferromagnetic"}, "notes_on_the_results": {"notes": ["Its lines under 50 cm⁻¹ aren't counted among the strongest, in the shares or in the efficiencies. They lie close to the laser's own line, and their areas go nearly as the inverse square of an unsure frequency. As calculated, and in percent of the strongest line above 50 cm⁻¹, the area is under 1 at 40 cm⁻¹.", "By the unsettled areas, the line of largest area above 50 cm⁻¹, at 65 cm⁻¹ and of symmetry Eg, has an efficiency of 58.4 × 10⁻⁹ per cm and steradian, and 60% of the area of all the lines above 50 cm⁻¹. Together, they have 96.7 × 10⁻⁹ per cm and steradian.", "For the three strongest lines above 50 cm⁻¹ by the unsettled areas, the sites with at least 15% of the kinetic energy are: Cl2 (54%) and K2 (34%) in the Eg line at 65 cm⁻¹; Cl2 (64%) and Mn (35%) in the A1g line at 263 cm⁻¹; Cl3 (38%), K2 (30%) and Mn (17%) in the A1g line at 171 cm⁻¹. An element's sites are numbered in the structure's order.", "The Raman tensors hadn't quite settled with the k-points and the real-space grids. The DFT code bounds their error by 16% of the largest entry, and a strength goes as their square.", "With a least direct gap of only 2.39 eV in PBEsol, the Raman strengths are rough, and in our test a gap of 1.2 eV gave ZnO the wrong strongest line. They grow fast as a gap narrows, so any error in the gap shows in them, and a laser of 2.33 eV that is near the real gap, or above it, gives other strengths, by resonance.", "Its harmonic spectrum, by frozen waves, has a mode of 47i cm⁻¹ at q = (1/2, 1/2, 0), so the crystal may distort at 0 K, and all of this is for the undistorted structure."]}, "run_times": {"this_property": ["r²SCAN+U+rVV10 finite-difference Γ-point phonons with their ground state (24 atoms, 24 k-points, spin-polarised): 4.4 min on 16 vCPUs (Intel Xeon).", "PBEsol single point, 2 runs (24 atoms, 24 k-points, spin-polarised): 18 s each on 4 vCPUs (Intel Xeon).", "PBEsol single point (24 atoms, 64 k-points, spin-polarised): 19 s on 16 vCPUs (Intel Xeon).", "PBEsol DFPT Raman tensors and χ⁽²⁾ with their ground state (24 atoms, 20 k-points, 192-point k-mesh for the field's response in a reduced basis, spin-polarised): 73 min on 32 vCPUs (Intel Xeon).", "PBEsol single point with band energies, 2 runs (24 atoms, 64 k-points, spin-polarised): 14 s (bands at 40 k-points) and 26 s (bands at 30 k-points) on 16 vCPUs.", "Together these used 41 vCPU-hours."]}}